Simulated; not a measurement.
{"material": "amorphous Y₀.₉Al₀.₁O₁.₅ on GaN", "family": "amorphous insulators on GaN and silicon carbide", "design": {"channel": "GaN", "host": "Y", "guest": "Al", "share": 0.1, "nitrogen": 0}, "what": "one cell of amorphous Y₀.₉Al₀.₁O₁.₅", "formula": "Al4Y36O60", "method": "Quenched from the melt with the learned potential PET-MAD, which also gave the vibrations, and relaxed with its cell in r²SCAN (our DFT code). The gap with vibrations is from one snapshot, so its difference from the gap at rest is noisy. A gap is at Γ. It passes over one filled level for every 20 anions, and up to as many empty ones that are spread over fewer than ten atoms. The optical permittivity is from r²SCAN in VASP.", "check_against_measurements": {"summary": "Barriers for holes were compared with 18 photoemission values from three groups, mostly of simple oxides on GaN. A change of insulator within one group's values was 0.63 eV off, against 1.03 eV for predicting no change, but among the metal oxides alone it was hardly better than predicting no change. Barriers for electrons failed the same check (1.6 eV off, no better than no change), and oxynitrides, the interface's own dipole and the other properties are unchecked.", "properties": {"barrier for holes": {"bar": "missed, with an error in a change of 0.63 eV, where 0.5 was allowed and predicting no change gives 1.03", "least_change_taken_as_resolved": "0.65 eV"}}, "failed": {"barrier for electrons": "an error in a change of 1.63 eV, against a bar of 0.50 and 1.60 for predicting no change"}}, "known_limit": "Against 12 measured cases on GaN and SiC, ten of this method's conduction edges were within about 0.8 eV, as often high as low. MgO's was about 3 eV too low, and that of an oxide of Al and Ti 1.5 eV too high. So a change in the barrier for electrons between insulators was no better than predicting none.", "caveats": ["By our own rule, a cell is partly crystallised if its cations' strongest Bragg peak is over half a perfect crystal's. Glassy ones have 0.15 to 0.4 of it, and some lie between.", "The hybrid's gaps of these glasses can miss those of real films by about 2 eV either way. Silica's is 9.9 eV against a measured 8.9 (Afanas'ev and Stesmans, 2000), and MgO's barriers on GaN are 2.3 eV for holes and 0.1 for electrons, against a measured 1.2 and 2.8 (Supardan and colleagues, 2019)."], "quench_ps": 13.8, "partly_crystallised": false, "density_g_cm3": 4.857, "optical_permittivity_zz": 3.719, "gap_ev": {"r2scan": 4.216, "hse06": 5.166, "dielectric_dependent_pbe0": 6.069, "dielectric_dependent_pbe0_with_vibrations": 5.729}, "cations": {"Al": {"anions_around": 4.25, "median_bond_angstrom": 1.775}, "Y": {"anions_around": 6.111, "median_bond_angstrom": 2.292}}, "largest_force_left_ev_angstrom": 0.037, "structure_from_learned_potential": {"lattice_angstrom": [[11.352, 0.0, 0.0], [0.0, 11.352, 0.0], [0.0, 0.0, 11.352]], "sites_fractional": [["Al", 0.9948, 0.751, 0.9125], ["O", 0.7262, 0.606, 0.7718], ["O", 0.7453, 0.6981, 0.2655], ["Y", 0.7166, 0.4418, 0.6745], ["Y", 0.6916, 0.3036, 0.9887], ["Y", 0.0151, 0.4627, 0.1283], ["Y", 0.0545, 0.1607, 0.5364], ["Y", 0.0454, 0.9803, 0.7957], ["O", 0.2963, 0.2879, 0.7735], ["O", 0.2037, 0.5487, 0.1444], ["O", 0.1345, 0.8089, 0.897], ["Y", 0.0818, 0.1507, 0.0452], ["O", 0.9932, 0.6278, 0.8164], ["Y", 0.2572, 0.3688, 0.5812], ["O", 0.0603, 0.3526, 0.6208], ["Y", 0.2722, 0.7248, 0.0278], ["Y", 0.6229, 0.0664, 0.2241], ["O", 0.5245, 0.1743, 0.0927], ["Y", 0.5692, 0.8212, 0.0413], ["Y", 0.133, 0.6531, 0.3347], ["O", 0.7701, 0.9955, 0.3823], ["O", 0.768, 0.7972, 0.5598], ["Y", 0.4215, 0.6512, 0.5688], ["O", 0.942, 0.6892, 0.0453], ["Y", 0.871, 0.814, 0.1842], ["Y", 0.2701, 0.4049, 0.9256], ["O", 0.3139, 0.2961, 0.073], ["O", 0.2307, 0.8029, 0.2041], ["Y", 0.8944, 0.1544, 0.2635], ["Y", 0.727, 0.79, 0.7509], ["Al", 0.2305, 0.8996, 0.5827], ["O", 0.6583, 0.6485, 0.9885], ["Y", 0.5615, 0.3534, 0.435], ["O", 0.6778, 0.1648, 0.8628], ["Y", 0.3844, 0.5366, 0.2505], ["Y", 0.1331, 0.9565, 0.2723], ["O", 0.9147, 0.2578, 0.4382], ["Y", 0.9814, 0.4527, 0.4643], ["O", 0.348, 0.5792, 0.9189], ["O", 0.1148, 0.1441, 0.7198], ["Y", 0.1382, 0.6666, 0.684], ["O", 0.0038, 0.8085, 0.3267], ["O", 0.1984, 0.0677, 0.9157], ["O", 0.2939, 0.0205, 0.6616], ["O", 0.7739, 0.1651, 0.1067], ["Y", 0.6916, 0.633, 0.442], ["Y", 0.386, 0.0919, 0.4963], ["O", 0.0834, 0.8736, 0.6236], ["O", 0.4581, 0.689, 0.1553], ["O", 0.0641, 0.6289, 0.5179], ["O", 0.5445, 0.4193, 0.0828], ["O", 0.2242, 0.1909, 0.4494], ["Y", 0.6673, 0.5553, 0.1597], ["O", 0.0384, 0.2773, 0.196], ["O", 0.2286, 0.0943, 0.1738], ["Y", 0.4053, 0.8299, 0.3037], ["Y", 0.8373, 0.5579, 0.9154], ["O", 0.6739, 0.2181, 0.3502], ["O", 0.2829, 0.5399, 0.6558], ["O", 0.8051, 0.4978, 0.5144], ["O", 0.0836, 0.3548, 0.9532], ["O", 0.2668, 0.9255, 0.4346], ["O", 0.5318, 0.7355, 0.7241], ["O", 0.9504, 0.1202, 0.8987], ["O", 0.832, 0.3842, 0.8301], ["O", 0.5762, 0.516, 0.3248], ["Y", 0.4457, 0.9086, 0.7699], ["O", 0.6329, 0.9067, 0.8717], ["Y", 0.533, 0.2154, 0.7427], ["Al", 0.2647, 0.1318, 0.7838], ["O", 0.5349, 0.7611, 0.4444], ["Y", 0.7794, 0.0299, 0.9515], ["O", 0.7236, 0.9219, 0.1118], ["Y", 0.9302, 0.8917, 0.4915], ["O", 0.9835, 0.5376, 0.2914], ["O", 0.5645, 0.5188, 0.5661], ["O", 0.013, 0.0428, 0.3926], ["Y", 0.7702, 0.1568, 0.5121], ["O", 0.4134, 0.095, 0.8434], ["O", 0.1952, 0.4316, 0.3947], ["Y", 0.2235, 0.279, 0.2792], ["O", 0.9833, 0.0099, 0.1473], ["O", 0.3935, 0.8589, 0.9509], ["O", 0.5023, 0.0046, 0.3739], ["O", 0.3286, 0.6541, 0.3863], ["Y", 0.5301, 0.579, 0.8544], ["O", 0.4175, 0.3312, 0.2835], ["O", 0.8916, 0.8613, 0.8604], ["Al", 0.4566, 0.3039, 0.1341], ["O", 0.9017, 0.0502, 0.6169], ["O", 0.3035, 0.7859, 0.6531], ["Y", 0.6255, 0.9167, 0.4908], ["O", 0.8142, 0.4502, 0.0771], ["O", 0.6619, 0.2751, 0.6025], ["O", 0.4291, 0.2701, 0.555], ["Y", 0.3695, 0.0541, 0.0345], ["O", 0.4774, 0.9447, 0.1566], ["O", 0.5452, 0.0269, 0.6252], ["Y", 0.9945, 0.2887, 0.798], ["O", 0.5725, 0.3947, 0.8234]]}, "structure_after_r2scan": {"lattice_angstrom": [[11.444, -0.039, -0.089], [-0.039, 11.424, 0.222], [-0.089, 0.222, 11.168]], "sites_fractional": [["Al", 0.9947, 0.7467, 0.9149], ["O", 0.7171, 0.5947, 0.7828], ["O", 0.7497, 0.6916, 0.2684], ["Y", 0.6996, 0.4396, 0.6773], ["Y", 0.6918, 0.2954, 0.9833], ["Y", 0.0275, 0.4714, 0.1266], ["Y", 0.0555, 0.1636, 0.5316], ["Y", 0.0441, 0.9786, 0.7971], ["O", 0.3055, 0.2764, 0.7595], ["O", 0.2006, 0.5657, 0.1541], ["O", 0.1324, 0.8056, 0.8973], ["Y", 0.0906, 0.1589, 0.0378], ["O", 0.9893, 0.6304, 0.8141], ["Y", 0.2616, 0.3692, 0.571], ["O", 0.0645, 0.351, 0.6116], ["Y", 0.2739, 0.7244, 0.0345], ["Y", 0.626, 0.0702, 0.2244], ["O", 0.5247, 0.1848, 0.0864], ["Y", 0.5704, 0.8188, 0.052], ["Y", 0.1349, 0.6586, 0.3345], ["O", 0.7637, 0.0002, 0.3907], ["O", 0.7627, 0.7992, 0.5699], ["Y", 0.4177, 0.6493, 0.584], ["O", 0.9481, 0.6744, 0.0487], ["Y", 0.8722, 0.8035, 0.1804], ["Y", 0.2686, 0.4108, 0.8883], ["O", 0.3148, 0.3129, 0.0542], ["O", 0.2261, 0.8128, 0.2061], ["Y", 0.902, 0.1629, 0.2553], ["Y", 0.7205, 0.7808, 0.7648], ["Al", 0.2248, 0.8978, 0.5848], ["O", 0.6685, 0.6518, 0.0018], ["Y", 0.5609, 0.3504, 0.4281], ["O", 0.6768, 0.1599, 0.859], ["Y", 0.3806, 0.5396, 0.2648], ["Y", 0.1299, 0.9621, 0.2713], ["O", 0.9146, 0.264, 0.4323], ["Y", 0.9672, 0.4584, 0.47], ["O", 0.3491, 0.5791, 0.9274], ["O", 0.1145, 0.1433, 0.7187], ["Y", 0.137, 0.6641, 0.688], ["O", 0.9997, 0.8123, 0.3286], ["O", 0.1998, 0.063, 0.9172], ["O", 0.2874, 0.016, 0.6629], ["O", 0.7727, 0.1598, 0.1043], ["Y", 0.6792, 0.6379, 0.4449], ["Y", 0.3821, 0.0901, 0.4954], ["O", 0.0784, 0.8708, 0.623], ["O", 0.444, 0.698, 0.1614], ["O", 0.0708, 0.6182, 0.5193], ["O", 0.5555, 0.4288, 0.0653], ["O", 0.2226, 0.1961, 0.4457], ["Y", 0.6872, 0.5416, 0.1654], ["O", 0.0496, 0.2824, 0.1897], ["O", 0.2357, 0.1007, 0.1743], ["Y", 0.3996, 0.8342, 0.3081], ["Y", 0.8454, 0.5444, 0.912], ["O", 0.6749, 0.2244, 0.3433], ["O", 0.2773, 0.5274, 0.6795], ["O", 0.7966, 0.5034, 0.5195], ["O", 0.0848, 0.3588, 0.9333], ["O", 0.2628, 0.9287, 0.4354], ["O", 0.5277, 0.7277, 0.738], ["O", 0.9516, 0.1186, 0.896], ["O", 0.8275, 0.3772, 0.8253], ["O", 0.5773, 0.5177, 0.3211], ["Y", 0.4433, 0.9031, 0.7754], ["O", 0.6317, 0.9032, 0.8752], ["Y", 0.5264, 0.2095, 0.7387], ["Al", 0.2644, 0.1252, 0.7814], ["O", 0.5303, 0.7647, 0.4542], ["Y", 0.7812, 0.0261, 0.951], ["O", 0.7285, 0.9186, 0.117], ["Y", 0.9217, 0.898, 0.4921], ["O", 0.9894, 0.5346, 0.2922], ["O", 0.5534, 0.5161, 0.5606], ["O", 0.0087, 0.0471, 0.3895], ["Y", 0.7714, 0.1619, 0.5082], ["O", 0.4124, 0.0873, 0.8431], ["O", 0.2361, 0.4387, 0.3817], ["Y", 0.2351, 0.2811, 0.2692], ["O", 0.9891, 0.0243, 0.1426], ["O", 0.3948, 0.8606, 0.959], ["O", 0.5001, 0.0093, 0.3765], ["O", 0.3265, 0.6632, 0.397], ["Y", 0.5332, 0.5644, 0.8853], ["O", 0.4253, 0.3352, 0.2682], ["O", 0.8904, 0.8576, 0.8694], ["Al", 0.4577, 0.3167, 0.1155], ["O", 0.9038, 0.0546, 0.6175], ["O", 0.2984, 0.7822, 0.6566], ["Y", 0.6202, 0.9201, 0.5002], ["O", 0.8242, 0.4377, 0.0786], ["O", 0.6608, 0.2732, 0.5987], ["O", 0.4294, 0.2668, 0.5468], ["Y", 0.3732, 0.0524, 0.0355], ["O", 0.4862, 0.9483, 0.1596], ["O", 0.5345, 0.0252, 0.6284], ["Y", 0.9876, 0.2831, 0.7876], ["O", 0.5628, 0.3871, 0.821]]}, "run_times": ["r²SCAN and HSE06 on the channel's crystal in our DFT code (4 atoms): 11 s on 16 vCPUs (Intel Xeon).", "melt, quench and vibrations of the glass with PET-MAD, 6 runs (100 atoms): 1,407 to 1,757 s each on 4 vCPUs (AMD EPYC).", "r²SCAN relaxation of the glass in our DFT code, 6 runs (100 atoms): 154 to 314 s each on 16 vCPUs (AMD EPYC).", "levels of the glass in our DFT code, once with HSE06 and twice with dielectric-dependent PBE0, 6 runs (100 atoms): 286 to 358 s each on 16 vCPUs (AMD EPYC, Intel Xeon).", "melt and quench of the insulator on the channel with PET-MAD, 10 runs (282 atoms): 1,292 to 1,798 s each on 16 vCPUs (AMD EPYC, Intel Xeon).", "r²SCAN relaxation of the stack in our DFT code, 10 runs (372 atoms): 326 to 646 s each on 16 vCPUs (AMD EPYC, Intel Xeon)."]}